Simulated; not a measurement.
{"material": "amorphous SiO₂/largely crystalline HfO₂ with an oxide layer of 50% Gd and 50% La", "family": "dipole layers between amorphous silica and largely crystalline hafnia", "design": {"dopant": "La", "codopant": "Gd", "share": 50}, "added_cations_1e14_per_cm2": {"Gd": 3.63, "La": 3.63}, "method": "Learned potentials made this structure. NEP89 quenched the two films, and PET-MAD relaxed them, and then, with every mass set to 25 u, melted the middle of the stack at 5000 K, held it at 3200 K for 4.5 ps, cooled it to 1400 K in 9 ps and then to 100 K, and relaxed it. r²SCAN in VASP at 420 eV (PAW, Γ point, dipole correction) then relaxed it for up to 12 steps, towards 0.12 eV/Å. Atoms tagged 0 stayed where the potentials put them, and those tagged 2 moved as one body. A threshold shift is the vacuum step of a blank, which is the same stack with a layer of HfO₂, less this stack's. The learned potential is poor for open 4f shells, so it melted Y in place of Gd, and only the DFT relaxation tells the two apart. There Gd is trivalent, with its 4f electrons held in the core, so their levels are left out of the gap. Our DFT code has no PAW file of Eu, Gd or Yb with 4f in the core, so VASP calculated these cells. The undoped ones are our DFT code's.", "check_against_measurements": "This method missed its check: for six elements, differences between mean shifts were 0.32 V off, where 0.25 was allowed and predicting no change gives 0.44. That supports a large change's direction, and not its size. The other quantities are unchecked. Measured with Gd alone, in other stacks: about −0.35 V from a cap of unknown dose, though +0.11 V without the gate's silicon overlayer (Caraveo-Frescas et al., Applied Physics Letters, 2012).", "limits": "There is no silicon channel, gate metal or fixed charge, and the layer was put at the interface by hand. The potentials have no explicit long-range electrostatics. PET-MAD's energies favour large dipoles more than r²SCAN's do, so it probably exaggerates differences between layers. The slab's free faces can set its gap. The melt's height is fixed by an assumed volume for each oxide, which the added thickness mostly repeats.", "note": "This is one small glass. Its step scatters from glass to glass by 0.6 to 1.2 V, depending on the layer, so only the mean of many is a prediction. A state's shares are of its weight inside VASP's PAW spheres, and another division would give other shares.", "zero_of_the_shifts": "The blank only adds HfO₂ to HfO₂, which should shift nothing, yet its vacuum step lies 0.26 ± 0.05 V from that of the stack with no layer, for an unknown cause. So the zero of these shifts is unsure by about that much, and those from the blank were mostly more negative than the measured ones.", "threshold_shift_of_all_cells_V": {"mean": -0.617, "standard_error": 0.077, "cells": 128, "mean_from_the_stack_with_no_layer": -0.352}, "r2SCAN": {"vacuum_step_hafnia_less_silica_eV": -1.689, "slab_gap_eV": 3.903, "highest_filled_state_shares": {"O": 0.85, "Si": 0.0, "Hf": 0.03, "La": 0.09, "Gd": 0.02}, "lowest_empty_state_shares": {"O": 0.15, "Si": 0.0, "Hf": 0.85, "La": 0.0, "Gd": 0.0}, "threshold_shift_V": 0.46, "largest_force_left_eV_per_angstrom": 0.326, "dopants": {"Gd": {"effective_coordination_number": 5.81, "oxygen_bond_angstrom": 2.298, "share_of_its_oxygens_on_Si": 0.42, "share_of_its_oxygens_on_Hf": 0.62}, "La": {"effective_coordination_number": 4.35, "oxygen_bond_angstrom": 2.335, "share_of_its_oxygens_on_Si": 0.53, "share_of_its_oxygens_on_Hf": 0.53}}, "Si_O_Si_bridges": 40, "oxygens_on_one_Si": 17, "O_O_bonds": 0}, "structure_from_the_learned_potentials": {"cell_angstrom": [10.5, 10.5, 30.0], "elements": "O Si O O Si Si O O O O O Si O Si O Si O O Si O O O O Si Si O Si O Si O Si O O O Si Si O O Si O O O Si O Si O Si Si Si O O O Si Si O O O Si O O O O O O O Si O O O O O O O O O Hf Hf O O O O O O O O Hf O O O O O O O Hf O O O O O O Hf Hf O O O O Hf O Hf Hf O O O Hf Hf O O O O Hf O O O Hf O Hf O O O Hf Hf Hf O Hf O Hf O Hf Hf Hf Hf O O Hf O La Gd La O O La O O O O Gd O O O O Gd La O Gd", "tags": "10000011001001100010110110111100101010111001000100110000111000100000101021221112222212211222121221111221111112211112122111212222222222111122111111111111111111111111", "positions_angstrom": [[8.387, 9.385, 9.914], [5.124, 1.172, 6.519], [5.323, 3.706, 8.857], [8.865, 1.651, 6.222], [7.66, 2.62, 6.741], [10.136, 1.412, 7.192], [10.43, 8.548, 12.469], [3.494, 0.373, 10.668], [8.237, 4.099, 6.488], [4.528, 6.225, 8.863], [3.303, 0.851, 17.748], [8.641, 9.618, 8.349], [7.549, 8.554, 5.497], [5.132, 2.485, 12.221], [1.561, 2.888, 18.681], [0.167, 6.698, 8.883], [8.772, 8.165, 7.647], [3.753, 8.69, 9.324], [2.764, 9.869, 9.639], [9.89, 0.076, 8.07], [1.117, 4.033, 12.99], [9.412, 0.809, 14.137], [0.75, 8.021, 8.087], [9.668, 7.256, 11.817], [1.466, 9.032, 12.075], [2.434, 0.303, 8.383], [7.303, 8.702, 10.95], [8.089, 7.472, 11.681], [2.559, 2.352, 17.388], [3.346, 4.475, 10.29], [5.025, 7.752, 8.908], [9.002, 6.321, 5.678], [5.922, 2.167, 10.733], [10.246, 2.674, 8.221], [2.422, 1.207, 11.552], [6.013, 2.256, 9.054], [1.746, 0.115, 12.621], [3.163, 4.462, 7.46], [10.393, 2.519, 9.935], [10.285, 4.021, 10.618], [6.952, 9.8, 12.04], [3.552, 1.296, 6.139], [1.809, 5.321, 7.157], [2.684, 3.214, 15.956], [9.44, 5.14, 6.707], [1.423, 5.681, 8.71], [2.34, 0.419, 6.773], [10.173, 4.27, 12.235], [8.935, 7.883, 6.038], [7.305, 10.165, 7.624], [2.494, 7.887, 12.514], [10.011, 9.575, 16.139], [4.047, 4.688, 8.852], [1.264, 8.144, 6.538], [5.156, 1.198, 8.157], [0.493, 4.634, 6.437], [6.123, 8.009, 10.067], [8.926, 0.224, 15.561], [1.476, 9.304, 10.446], [9.471, 5.82, 8.184], [0.996, 1.225, 6.367], [10.416, 8.448, 5.634], [3.464, 5.535, 14.496], [2.024, 6.709, 6.291], [6.22, 2.295, 6.029], [6.49, 9.203, 6.576], [7.465, 2.416, 8.345], [5.609, 8.139, 7.432], [10.363, 7.053, 10.379], [2.268, 9.375, 6.25], [1.34, 1.946, 10.584], [5.518, 10.246, 5.841], [4.411, 5.03, 24.453], [3.551, 4.919, 20.198], [6.896, 10.279, 22.685], [8.37, 3.279, 24.072], [9.883, 5.38, 18.082], [5.985, 8.54, 20.752], [0.78, 6.868, 18.734], [1.646, 3.276, 22.686], [4.413, 8.528, 24.449], [6.893, 3.28, 22.69], [9.618, 3.288, 22.485], [4.414, 1.529, 24.45], [0.844, 8.532, 20.932], [5.781, 5.03, 22.98], [4.371, 10.281, 22.493], [5.178, 2.027, 15.67], [8.944, 1.468, 16.59], [1.646, 6.776, 22.689], [1.971, 1.524, 24.5], [9.666, 1.531, 24.438], [7.48, 9.979, 15.439], [0.532, 5.026, 22.971], [5.944, 10.432, 18.765], [7.225, 8.53, 24.501], [1.97, 5.024, 24.501], [0.923, 1.568, 20.882], [3.415, 1.426, 20.381], [6.137, 1.523, 20.855], [1.312, 9.99, 16.911], [0.535, 8.525, 22.969], [4.367, 6.781, 22.494], [8.972, 3.948, 19.292], [3.509, 6.596, 18.353], [6.525, 5.026, 20.881], [2.284, 6.645, 20.086], [1.095, 4.986, 20.799], [4.974, 4.975, 18.656], [0.536, 1.525, 22.968], [7.226, 1.528, 24.5], [6.171, 6.712, 18.812], [8.447, 9.459, 18.617], [9.899, 8.396, 19.546], [4.916, 1.629, 19.058], [1.971, 8.527, 24.5], [3.871, 3.2, 18.187], [6.895, 6.779, 22.69], [1.648, 10.276, 22.683], [2.261, 3.288, 20.54], [8.792, 6.702, 19.322], [1.187, 1.445, 16.666], [9.664, 5.031, 24.446], [2.045, 10.334, 20.525], [9.666, 8.528, 24.441], [8.372, 6.777, 24.073], [4.366, 3.284, 22.495], [9.618, 6.78, 22.484], [7.224, 5.029, 24.503], [3.116, 3.275, 24.079], [8.372, 10.277, 24.07], [5.783, 1.528, 22.978], [9.622, 10.28, 22.484], [3.118, 10.275, 24.076], [9.24, 1.598, 10.529], [7.548, 3.178, 20.493], [3.125, 8.647, 20.038], [7.245, 6.919, 20.549], [3.118, 6.775, 24.079], [5.784, 8.529, 22.978], [7.387, 10.263, 20.282], [8.471, 8.614, 20.962], [6.212, 3.272, 18.976], [4.446, 3.836, 15.146], [8.971, 6.261, 16.657], [7.657, 8.014, 16.83], [4.827, 8.512, 18.734], [2.873, 5.491, 12.215], [3.501, 2.132, 12.363], [10.351, 3.858, 16.947], [0.138, 2.861, 14.911], [5.343, 8.29, 16.504], [5.084, 5.073, 16.62], [9.908, 5.855, 12.577], [6.057, 1.529, 13.146], [8.155, 1.18, 12.29], [9.138, 3.284, 12.986], [2.586, 8.811, 16.135], [0.785, 10.022, 18.866], [8.532, 1.416, 20.029], [9.95, 2.068, 18.396], [5.32, 0.1, 14.812], [5.036, 3.912, 13.04], [3.677, 6.942, 16.088]]}, "structure_after_r2SCAN": {"cell_angstrom": [10.5, 10.5, 30.0], "elements": "O Si O O Si Si O O O O O Si O Si O Si O O Si O O O O Si Si O Si O Si O Si O O O Si Si O O Si O O O Si O Si O Si Si Si O O O Si Si O O O Si O O O O O O O Si O O O O O O O O O Hf Hf O O O O O O O O Hf O O O O O O O Hf O O O O O O Hf Hf O O O O Hf O Hf Hf O O O Hf Hf O O O O Hf O O O Hf O Hf O O O Hf Hf Hf O Hf O Hf O Hf Hf Hf Hf O O Hf O La Gd La O O La O O O O Gd O O O O Gd La O Gd", "tags": "10000011001001100010110110111100101010111001000100110000111000100000101021221112222212211222121221111221111112211112122111212222222222111122111111111111111111111111", "positions_angstrom": [[8.399, 9.364, 9.911], [5.124, 1.172, 6.519], [5.323, 3.706, 8.857], [8.865, 1.651, 6.222], [7.66, 2.62, 6.741], [10.136, 1.412, 7.192], [10.432, 8.6, 12.483], [3.434, 0.476, 10.685], [8.237, 4.099, 6.488], [4.528, 6.225, 8.863], [2.878, 1.146, 17.195], [8.641, 9.618, 8.349], [7.549, 8.554, 5.497], [5.067, 2.566, 12.174], [1.182, 3.176, 18.188], [0.167, 6.698, 8.883], [8.772, 8.165, 7.647], [3.753, 8.69, 9.324], [2.786, 9.894, 9.671], [9.89, 0.076, 8.07], [0.792, 3.86, 12.711], [9.242, 0.905, 13.879], [0.75, 8.021, 8.087], [9.659, 7.342, 11.808], [1.46, 9.177, 12.22], [2.434, 0.303, 8.383], [7.27, 8.706, 10.913], [8.08, 7.534, 11.716], [2.131, 2.656, 16.896], [3.327, 4.438, 10.258], [5.025, 7.752, 8.908], [9.002, 6.321, 5.678], [5.909, 2.169, 10.727], [10.246, 2.674, 8.221], [2.346, 1.361, 11.522], [6.013, 2.256, 9.054], [1.655, 0.294, 12.61], [3.163, 4.462, 7.46], [10.32, 2.549, 9.889], [10.09, 4.099, 10.431], [6.804, 9.823, 11.906], [3.552, 1.296, 6.139], [1.809, 5.321, 7.157], [2.369, 3.381, 15.443], [9.44, 5.14, 6.707], [1.423, 5.681, 8.71], [2.34, 0.419, 6.773], [9.868, 4.309, 12.029], [8.935, 7.883, 6.038], [7.305, 10.165, 7.624], [2.471, 8.184, 12.995], [9.865, 9.684, 15.813], [4.047, 4.688, 8.852], [1.264, 8.144, 6.538], [5.156, 1.198, 8.157], [0.493, 4.634, 6.437], [6.15, 7.943, 10.035], [8.735, 0.299, 15.301], [1.607, 9.22, 10.579], [9.471, 5.82, 8.184], [0.996, 1.225, 6.367], [10.416, 8.448, 5.634], [3.085, 5.438, 13.935], [2.024, 6.709, 6.291], [6.22, 2.295, 6.029], [6.49, 9.203, 6.576], [7.465, 2.416, 8.345], [5.609, 8.139, 7.432], [10.388, 7.091, 10.38], [2.268, 9.375, 6.25], [1.279, 2.039, 10.512], [5.518, 10.246, 5.841], [3.906, 5.31, 23.763], [3.141, 5.286, 19.707], [6.391, 10.559, 21.996], [7.866, 3.56, 23.382], [9.522, 5.613, 17.645], [5.516, 8.834, 20.093], [0.336, 7.208, 18.128], [1.141, 3.556, 21.997], [3.908, 8.808, 23.76], [6.388, 3.561, 22.0], [9.113, 3.568, 21.795], [3.909, 1.809, 23.76], [0.385, 8.789, 20.29], [5.276, 5.31, 22.29], [3.866, 10.562, 21.803], [4.911, 2.3, 15.885], [8.618, 1.594, 16.252], [1.141, 7.056, 21.999], [1.466, 1.804, 23.81], [9.161, 1.812, 23.749], [7.317, 10.04, 15.111], [0.027, 5.307, 22.282], [5.511, 10.675, 17.966], [6.72, 8.811, 23.811], [1.465, 5.304, 23.812], [0.492, 1.831, 20.252], [3.02, 1.721, 19.695], [5.61, 1.789, 20.138], [1.12, 10.295, 16.536], [0.03, 8.806, 22.28], [3.862, 7.062, 21.804], [8.535, 4.246, 18.834], [3.046, 6.807, 17.744], [5.998, 5.341, 20.2], [1.832, 6.947, 19.474], [0.642, 5.267, 20.112], [4.531, 5.313, 18.134], [0.031, 1.806, 22.279], [6.721, 1.809, 23.81], [5.722, 7.047, 18.152], [8.03, 9.792, 17.996], [9.472, 8.716, 18.897], [4.59, 1.962, 18.235], [1.466, 8.808, 23.81], [3.398, 3.577, 17.747], [6.39, 7.059, 22.0], [1.143, 10.557, 21.994], [1.981, 3.593, 19.939], [8.311, 7.046, 18.597], [0.781, 1.707, 16.238], [9.159, 5.312, 23.756], [1.731, 10.658, 19.963], [9.161, 8.808, 23.751], [7.867, 7.058, 23.384], [3.861, 3.565, 21.805], [9.114, 7.061, 21.795], [6.719, 5.309, 23.813], [2.611, 3.556, 23.389], [7.867, 10.558, 23.38], [5.278, 1.809, 22.288], [9.117, 10.56, 21.795], [2.613, 10.556, 23.386], [9.189, 1.604, 10.455], [7.048, 3.458, 19.862], [2.676, 8.92, 19.448], [6.782, 7.234, 19.884], [2.613, 7.056, 23.389], [5.279, 8.81, 22.288], [6.896, 10.507, 19.573], [8.006, 8.891, 20.292], [5.831, 3.611, 18.306], [4.225, 3.967, 14.819], [8.698, 6.302, 16.053], [7.284, 7.946, 16.269], [4.246, 8.78, 17.951], [2.308, 5.507, 11.871], [3.407, 2.341, 12.288], [10.005, 4.04, 16.636], [-0.349, 3.057, 14.659], [5.068, 8.42, 15.698], [4.717, 5.4, 16.09], [9.928, 5.906, 12.504], [5.831, 1.515, 13.136], [7.939, 1.224, 12.123], [8.668, 3.495, 12.702], [2.589, 9.107, 16.171], [0.398, 10.384, 18.366], [8.023, 1.682, 19.553], [9.628, 2.25, 18.093], [5.136, 0.275, 14.934], [5.155, 3.977, 12.953], [3.302, 7.216, 15.208]]}, "run_times": ["melt and quench of 2 cells with the learned potential PET-MAD, 64 runs (164 atoms): 2,233 to 5,214 s each on 4 vCPUs (AMD EPYC, Intel Xeon).", "r²SCAN relaxation in VASP, 128 runs (164 atoms): 1,324 to 6,794 s each on 16 vCPUs (AMD EPYC, Intel Xeon).", "HSE06 single point in VASP, 4 runs (164 atoms): 1,535 to 2,508 s each on 16 vCPUs (AMD EPYC)."]}